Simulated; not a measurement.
{"formula": "NbO(PO4)", "space_group": "P4/n", "property": "relaxed structure and formation energy", "method": {"name": "r²SCAN", "program": "dft", "known_error": "On oxides and halides in our tests, it missed measured formation enthalpies by 0.07 eV per atom and volumes by 1% on average. Its competing phases and elements may have used any of our builds. Put on one zero, their energies agreed within 0.13 meV per atom in nine of ten, but about one magnetic run in fifty ended in another state."}, "notes": ["A learned potential took the relaxation's first steps, and DFT finished it. No distortion of lower symmetry was looked for, except any that an order of spins or orbitals brings, so the crystal may be unstable against one.", "The hull is built from a list of measured and predicted phases of these elements, in the same method. Most of those were relaxed by a learned potential and then loosely by DFT, which in a few left the potential's cell as it was.", "In our tests the cohesive energies of 22 transition metals missed by 0.4 eV per atom on average, and a compound carries its elements' errors in proportion.", "A label such as O1 counts that element's sites, in the structure's order.", "The formation energy is relative to bcc Nb, black P (measured enthalpies usually start from red P or else from white P, which lies higher) and O₂ molecules.", "In a wide-gap oxide of Ti, V, Nb, Ta, Mo or W, the gap in r²SCAN is typically 0 to 15% below the measured edge of absorption, by our tests."], "values": {"formation_energy_eV_per_atom": -2.691, "energy_above_hull_meV_per_atom": 0, "cohesive_energy_eV_per_atom": 6.12, "band_gap_eV": 3.82, "gap_is_direct": false, "least_direct_gap_eV": 4.03, "density_g_per_cm3": 4.0, "volume_Å3_per_atom": 12.08, "magnetic_order": "none", "dimensions_of_bonding": 3, "is_polar": false, "nearest_neighbours_Å": {"P–O": 1.53, "Nb–O": 1.76}, "neighbours": {"Nb": "6 O (1 at 1.76, 4 at 1.99 and 1 at 2.35 Å) [NbO₆ octahedron, uneven bonds, angles 82 to 98°]", "P": "4 O at 1.53 Å", "O1": "2 Nb at 1.76 and 2.35 Å (180° apart)", "O2": "1 P at 1.53 Å and 1 Nb at 1.99 Å (P–O–Nb 152°)"}, "lowest_mixture_of_other_formulas": [{"formula": "Nb5O2(PO4)7", "space_group": "C2/c", "share_of_atoms": 0.828, "formation_energy_eV_per_atom": -2.613}, {"formula": "Nb9O21(PO4)", "space_group": "I-4", "share_of_atoms": 0.172, "formation_energy_eV_per_atom": -2.857, "structure_is_from": "the Materials Project"}], "energy_above_that_mixture_meV_per_atom": -37}, "measured": ["Measured at 298 K: a = 6.390 Å and c = 4.106 Å (Amos et al., Journal of Solid State Chemistry 141, 303, 1998; COD 1517722). The relaxed volume is 0.8% larger. In the measured cell, the relaxed fractional coordinates put every atom within 0.03 Å of its measured place.", "The calculation began from the structure of COD 1517720 (Kaiser et al., Zeitschrift für anorganische und allgemeine Chemie 607, 113, 1992).", "Measured: volume 11.97 Å³/atom (298 K, diffraction).", "Measured: volume 11.97 Å³/atom (diffraction)."], "structure": {"origin_choice": 2, "cell": {"a": 6.419, "c": 4.103}, "sites": [["Nb", "2c", 0.25, 0.25, 0.2813], ["P", "2a", 0.25, 0.75, 0], ["O", "2c", 0.25, 0.25, 0.7098], ["O", "8g", 0.0561, 0.7302, 0.786]], "relaxed_in": "r²SCAN", "before_relaxation": {"source": "a measured one from the Crystallography Open Database", "space_group": "P4/n", "origin_choice": 2, "cell": {"a": 6.391, "c": 4.104}, "sites": [["Nb", "2c", 0.25, 0.25, 0.2826], ["P", "2a", 0.25, 0.75, 0], ["O", "2c", 0.25, 0.25, 0.7074], ["O", "8g", 0.0547, 0.7422, 0.7865]]}}, "notes_on_the_results": {"notes": ["Through its 6 O, Nb shares corners with 2 Nb (Nb–O–Nb 180°) and 4 P. Through its 4 O, P shares corners with 4 Nb.", "The strongest bonds, judged by their lengths, form a three-dimensional network, which would be layers without the Nb–O bonds of 2.35 Å or more.", "Another structure of this formula, a measured one (COD 8103499) in space group P2_1/c, lies 3 meV per atom below the crystal, which counts as a tie, and its volume is about 18% larger.", "No moments survive from a start with parallel spins.", "The band gap is indirect, from Γ to M. The least direct gap lies at a point near k = (0.29, 0.01, 0.5). Here k is in the reciprocal axes of the conventional cell."]}, "run_times": {"relaxation_and_ground_state": ["r²SCAN single point (14 atoms, 54 k-points, spin-polarised): 8 s on 4 vCPUs (AMD EPYC).", "r²SCAN relaxation (14 atoms, 54 k-points, 10 steps): 17 s on 4 vCPUs (AMD EPYC).", "r²SCAN relaxation (14 atoms, 216 k-points, 2 steps): 6 s on 16 vCPUs (AMD EPYC).", "r²SCAN single point with band energies, 3 runs (14 atoms, 54 k-points): from 6 s (bands at 10 k-points) to 10 s (bands at 69 k-points) on 4 vCPUs (AMD EPYC), summing to 25 s.", "Together these used 4.9 vCPU-minutes."]}}